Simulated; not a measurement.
{"formula": "YbGa6", "space_group": "P4/nbm", "property": "plasma frequency and Fermi velocity", "method": {"name": "r²SCAN", "program": "The DFT code and BoltzTraP2 26.3.1", "known_error": "In our tests on 28 metals, its plasma frequencies missed the measured ones by 13% in the median and were mostly too high, most of all in the magnets Fe and FeSn, at 1.7 and 2.6 times the measured."}, "notes": ["BoltzTraP2 interpolated the bands from 9522 irreducible k-points. The sums over the Fermi surface are at 300 K, without spin–orbit coupling. The plasma frequency is Drude's, unscreened. All electrons are taken to have one mean free path λ, which isn't calculated. Correlations that make electrons heavier are left out.", "The remaining notes are on the crystal's structure and ground state.", "r²SCAN binds trivalent Yb too weakly, by about 0.6 eV for each Yb atom beyond its usual error, and divalent YbCl₂ by 0.4, in our tests against measurement. It also puts Yb's filled 4f levels too high, which narrows the gap of a compound of divalent Yb or closes it."], "caution": "The crystal's structure or ground state is in some doubt; see the notes after the results.", "values": {"plasma_frequency_eV": 4.45, "rms_fermi_velocity_1e5_m_per_s": 6.55, "resistivity_times_mean_free_path_1e-16_ohm_m2": 17.2, "lowest_plasma_frequency_eV": 2.9, "highest_plasma_frequency_eV": 5.05, "resistivity_times_mean_free_path_along_best_axis_1e-16_ohm_m2": 13.6, "resistivity_times_mean_free_path_along_worst_axis_1e-16_ohm_m2": 35.9}, "structure": {"origin_choice": 2, "cell": {"a": 5.947, "c": 7.63}, "sites": [["Yb", "2c", 0.75, 0.25, 0], ["Ga", "4g", 0.25, 0.25, 0.1579], ["Ga", "8m", 0.0271, 0.9729, 0.342]], "relaxed_in": "r²SCAN", "starting_structure": "a calculated one from the Materials Project"}, "ground_state": {"method": "r²SCAN", "program": "dft", "energy_above_hull_meV_per_atom": 6, "magnetic_order": "none"}, "notes_on_the_results": {"notes": ["The plasma frequency is 5.05 eV in the ab plane and 2.90 along c, with a root mean square of 4.45. On their own k-mesh, these sums have 0.34 states per eV and atom at the Fermi level.", "The resistivity times λ is 13.6 × 10⁻¹⁶ Ω m² in the ab plane and 35.9 along c, with a harmonic mean of 17.2.", "The remaining notes are on the crystal's structure and ground state.", "The crystal lies 6 meV per atom above another structure of this formula, one built by analogy in space group P2/c.", "Spin–orbit coupling takes the ground state's density of states at the Fermi level from 0.32 to 0.55 per eV per atom. So large a change may come from a sharp peak, and is then unreliable."]}, "run_times": {"this_property": ["r²SCAN single point with band energies, 22 runs (14 atoms, 245 k-points): from 14 s (bands at 39 k-points) to 2.3 min (bands at 1,196 k-points) on 16 vCPUs (AMD EPYC), summing to 27 min.", "BoltzTraP2, band interpolation and Boltzmann transport, 5 runs (14 atoms, 19 bands): from 14 s (39 irreducible k-points) to 33 s (1,296 irreducible k-points) on 4 vCPUs (Intel Xeon), summing to 1.9 min.", "BoltzTraP2, band interpolation and Boltzmann transport, 2 runs (14 atoms, 19 bands): 88 s (3,588 irreducible k-points) and 8.5 min (9,522 irreducible k-points) on 32 vCPUs.", "Together these used 13 vCPU-hours."]}}